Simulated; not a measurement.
{"formula": "Zr2PdZn6", "space_group": "P-3m1", "property": "plasma frequency and Fermi velocity", "method": {"name": "r²SCAN", "program": "The DFT code and BoltzTraP2 26.3.1", "known_error": "In our tests on 28 metals, its plasma frequencies missed the measured ones by 13% in the median and were mostly too high, most of all in the magnets Fe and FeSn, at 1.7 and 2.6 times the measured."}, "notes": ["BoltzTraP2 interpolated the bands from 489 irreducible k-points. The sums over the Fermi surface are at 300 K, without spin–orbit coupling. The plasma frequency is Drude's, unscreened. All electrons are taken to have one mean free path λ, which isn't calculated. Correlations that make electrons heavier are left out."], "values": {"plasma_frequency_eV": 3.37, "rms_fermi_velocity_1e5_m_per_s": 3.66, "resistivity_times_mean_free_path_1e-16_ohm_m2": 17.7, "lowest_plasma_frequency_eV": 3.06, "highest_plasma_frequency_eV": 3.93, "resistivity_times_mean_free_path_along_best_axis_1e-16_ohm_m2": 14.0, "resistivity_times_mean_free_path_along_worst_axis_1e-16_ohm_m2": 20.5}, "structure": {"cell": {"a": 5.504, "c": 5.495}, "sites": [["Zr", "2d", "1/3", "2/3", 0.146], ["Pd", "1a", 0, 0, 0], ["Zn", "6i", 0.1798, 0.8202, 0.6704]], "relaxed_in": "r²SCAN", "starting_structure": "a calculated one from the Alexandria database"}, "ground_state": {"method": "r²SCAN", "program": "dft", "energy_above_hull_meV_per_atom": 66, "magnetic_order": "none"}, "notes_on_the_results": {"notes": ["The plasma frequency is 3.06 eV in the ab plane and 3.93 along c, with a root mean square of 3.37. On their own k-mesh, these sums have 0.52 states per eV and atom at the Fermi level.", "The resistivity times λ is 20.5 × 10⁻¹⁶ Ω m² in the ab plane and 14.0 along c, with a harmonic mean of 17.7."]}, "run_times": {"this_property": ["r²SCAN single point with band energies (9 atoms, 336 k-points, bands at 76 k-points): 16 s on 4 vCPUs (AMD EPYC).", "r²SCAN single point with band energies, 4 runs (9 atoms, 336 k-points): from 9 s (bands at 162 k-points) to 14 s (bands at 320 k-points) on 16 vCPUs (AMD EPYC), summing to 48 s.", "BoltzTraP2, band interpolation and Boltzmann transport, 3 runs (9 atoms, 6 bands): from 4 s (76 irreducible k-points) to 4 s (489 irreducible k-points) on 4 vCPUs (AMD EPYC), summing to 12 s.", "Together these used 15 vCPU-minutes."]}}